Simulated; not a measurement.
{"formula": "TiSn2O4", "space_group": "P4_2/mbc", "property": "point defect", "of": {"defect": "V on Ti's site"}, "method": {"name": "HSE06 supercell at one k-point, with the atoms held where r²SCAN left them after a search in PBEsol, and corrected for its size", "program": "VASP 6.6.1, with our DFT code for the band gap and the permittivities, and pydefect 0.10.1 for the correction", "known_error": "Twelve levels of V to Ni in five semiconductors, none an oxide or halide, lay 0.2 eV too near the valence band on average and up to 0.75."}, "notes": ["Charges from +1 to −3 were calculated, in a supercell of 56 atoms whose images lie 10.4 Å apart. There, at one mean-value k-point, away from Γ, VASP relaxed 23 defect structures with PBEsol, and then, with r²SCAN, the best at each charge that the defect held. A relaxation stops, often at its first step in the second functional, once it is predicted to gain under 4 meV more in the first or 8 meV in the second, and that gain is counted. One that runs out of steps may have up to 50 meV left. The size correction (after Kumagai and Oba) uses a static permittivity of 22 to over 200 by axis.", "VASP then ran HSE06 on three of the defect's structures and on the perfect cell, with the atoms held. Those are the states that were stable in r²SCAN or might become so, and the hybrid hasn't tested any other charge. The valence-band top is the perfect cell's highest level, moved by r²SCAN's step from its k-point to the true top, and the gap of 2.0 eV is HSE06's by our DFT code. These values leave out spin–orbit coupling, which hardly changes the ground state's gap.", "Where V has a partly filled d or f shell, its levels are less sure, since its structures and spins are r²SCAN's, and a hybrid too can misplace such a shell.", "Only the nearest neighbours are listed, so longer bonds may be left out.", "The remaining notes are on the crystal's structure and ground state.", "The gap in r²SCAN is typically 20 to 30% too narrow, by our tests."], "values": {"host_band_gap_eV": 1.96, "stable_charges": [0, -1], "transition_levels": [{"charges": "0/-1", "above_valence_band_eV": 0.57, "below_conduction_band_eV": 1.38}]}, "structure": {"cell": {"a": 8.535, "c": 5.922}, "sites": [["Ti", "4d", 0, 0.5, 0.25], ["Sn", "8h", 0.148, 0.1633, 0], ["O", "8g", 0.3366, 0.8366, 0.25], ["O", "8h", 0.0979, 0.6191, 0]], "relaxed_in": "r²SCAN", "starting_structure": "a calculated one from the Materials Project"}, "ground_state": {"method": "r²SCAN", "program": "our DFT code", "energy_above_hull_meV_per_atom": 23, "magnetic_order": "none"}, "notes_on_the_results": {"notes": ["As the Fermi level rises through the gap, the defect's charge goes from 0 to −1. (0/−1) lies 0.57 eV above the valence-band top and 1.38 eV below the conduction-band bottom. No positive state was found to be stable in the gap (though the crossing (+1/0) lies only 0.23 eV inside the valence band).", "Counting from the valence-band top, the study from r²SCAN's energies, in the same gap, has (+1/0) at 0.30 eV; (0/−1) at 0.89 eV.", "At a charge of 0, with one unpaired electron and 90% of the atoms' spin on one V, it has 6 O at 1.90 to 2.02 Å, where Ti had 6 O at 1.98 Å. At a charge of −1, with two unpaired electrons and 95% of the atoms' spin on one V, it has 6 O at 1.96 to 2.09 Å, where Ti had 6 O at 1.98 Å."]}, "run_times": {"this_property": ["Our DFT code, r²SCAN single point (28 atoms, 24 k-points): 16 s on 4 vCPUs (Intel Xeon 6975P-C).", "Our DFT code, HSE06 single point with band energies (28 atoms, 54 k-points, bands at 1 k-point): 4.2 min on 16 vCPUs (AMD EPYC).", "Our DFT code, r²SCAN single point with band energies (28 atoms, 54 k-points, bands at 4 k-points): 20 s on 4 vCPUs (AMD EPYC).", "Our DFT code, r²SCAN DFPT Γ-point phonons, permittivity and Born charges with their ground state (28 atoms, 54 k-points, further k-points of its own for the field's response): 3.7 min on 16 vCPUs (AMD EPYC).", "Our DFT code, r²SCAN DFPT Γ-point phonons with their ground state (28 atoms, 192 k-points): 12 min on 16 vCPUs (Intel Xeon).", "pydefect, finite-size charge corrections, 24 runs: 2 to 4 s each on 4 vCPUs, summing to 69 s.", "Its runs, timed or not, include those on the perfect crystal, and the semilocal search for the defect's structures."]}}